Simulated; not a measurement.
{"film": "amorphous Hf₂Si₂O₅N₂", "gas": "HF", "bond": "Si–N", "reaction": "Si–N + HF → Si–F + H–N", "method": "Plane-wave PAW DFT in VASP 6.6.1, at Γ, in fixed periodic cells with one molecule and no spin. The learned potential PET-MAD, with D3(BJ), proposed paths from each bond's roomiest sides, chose the bonds that DFT repeats, and chose the optimiser's steps. r²SCAN+rVV10 converged every minimum and saddle on its own forces at 400 eV, and relaxed down both sides of each saddle. Vibrations, and the energies that an outcome or a doubt quotes, are also at those settings. The other energies are single points at those structures, at 600 eV and with harder PAW datasets for most non-metals, in r²SCAN+rVV10, r²SCAN, rev-vdW-DF2 and PBE0-D3(BJ), of which the last three may prefer other structures. The top and the products were also tried as a triplet and with opposed spins, in r²SCAN+rVV10.", "cells": "The film is modelled by 6 periodic cells, with no surface, which were chosen from 12 for a low energy, a wide gap and few dangling bonds. First the learned potential PET-MAD-S 1.6 quenched them from the melt at a median of about 70 K/ps, with springs to keep hot anions from pairing. r²SCAN, in an earlier build of our DFT code, then aged each by keeping whichever of over 100 local disturbances lowered it, and r²SCAN+rVV10 relaxed it to zero stress. This record uses 3 of them, with their atoms relaxed again in VASP.", "atoms_in_a_cell": {"Hf": 20, "N": 20, "O": 50, "Si": 20}, "check_against_measurements": "These reactions missed our check against the literature, which is thin, and covers only H₂O and H₂ at Si–O, Ge–O, Si–Si and Si–N. With zero-point energies, r²SCAN+rVV10's lowest energies of reaction were 0.5 to 1.6 eV under four measured enthalpies, in silica, a sodium silicate and amorphous silicon, with one sign right. That mean error of 1.1 eV, or 530% of their size, misses both our first mark of 35% and the looser 0.3 eV that replaced it. Looking afterwards, we found each measured value between our lowest and typical ones, so these quickly made cells' most strained bonds are probably weaker than those that such measurements see. Only two of three measured orders were right, as H₂ came out harder to free from silicon than from its nitride. Two barriers met their mark of 25% on average, which says little: H₂'s release from silicon was 36% too high, and SiO₂'s typical barrier for H₂O matched a value that a model only extrapolates from the growth of cracks.", "known_errors": "In 14 such reactions of small molecules, all four functionals put the top too low against CCSD(T), by 0.16 to 0.23 eV on average (12 to 18%). So their agreement doesn't bound the error, and a rate may be 10³ to 10⁴ times too high at 25 °C, though tunnelling would raise the true one. Their energies of reaction were 0.03 to 0.05 eV off (4 to 8%). At 26 bonds in films, none of them a sulphide or selenide, our second DFT code agreed in r²SCAN+rVV10 to about 0.01 eV (1 to 2%). So did a 2×2×2 mesh, but for In₂O₃ and silicon's Si–Si, where it was 0.05 to 0.08 eV higher (3 to 13%). The search can miss the molecule's lowest pose near a bond, which leaves a barrier too low. The rest is by the learned potential. In a cell twice as wide, tops moved by 0.05 eV on average (3%) and products by 0.08 eV (13%), mostly down. The choice of random bonds leaves a typical value unsure by about 0.2 eV (11% of a top, and 27% of an energy of reaction), and a lowest value depends on these cells' few most strained bonds. The search is less sure in a film with a metal. In three of six such cases, twice the effort found a top or products 0.3 to 0.4 eV lower (about half the lowest values' mean size). It moved medians by up to 0.4 eV (45% of their mean size) for H₂O, and by up to 1.9 eV (160%) for HBr in Al₂O₃, so a large molecule's typical values in a dense film mean little.", "definitions": "The molecule H–Y splits across one of the film's bonds M–X, to give M–Y and X–H. Here M is Si, X is N, and Y is the molecule's F. In a silicate X may have no second Si, so that the reaction there cuts no bridge between two Si. Energies over the free gas include the strain of making room in a cell of fixed volume, which a surface would spare, and which can outweigh the bonds' own energies in a dense film or for a large molecule. The molecule reacts alone, inside the film. A second molecule, a surface, a charge or a radical can lower the barrier greatly. Other reactions, as where H goes to an atom that isn't bonded to M, weren't searched, and may be easier or end lower. These products too may lie lower once they have moved further apart. The top is the path's highest saddle, and the barrier counts from the lowest minimum found before it, which is usually the intact molecule near the bond or bound to M. Its way through the film to that minimum isn't included, and may be the slower step. The potential also proposed other forms of the molecule and of the products near the path's two ends, and the ways between those and the path weren't followed. The energy of reaction is that of the products' lowest form found. Where the film relaxed lower once the gas was taken away, energies count from that. Rates are for one bond, by harmonic transition-state theory, with no tunnelling or back reaction. Only the molecule, M, X and X's own H vibrate, none more softly than 60 cm⁻¹. A prefactor goes with the barrier as given, and so holds the zero-point term. The rate at 1 bar is the rate once there times the chance that a molecule is there, in equilibrium with an ideal gas, and free energies have each gas at 1 bar. The film needn't last at these temperatures.", "search": "The cells have 92 such bonds. The potential searched 24 at random, and 24 more whose tops or products were their cell's lowest in a quicker look at the rest. At the random ones it found products that didn't last at 10, a saddle at 8, the molecule splitting at another bond first at 4 and the molecule falling apart once it was put there at 2. Those counts aren't DFT's.", "summary_eV": {"the lowest top over the free gas": {"note": "Of the 5 bonds studied, the molecule splits at another bond first at 3 and falls apart with no barrier once it's put there at 1. The lowest start with no barrier lies about 0.2 eV under the free gas, in r²SCAN+rVV10. By the potential, the molecule splits at another bond first at 4 of 24 random bonds, so it may have easier ways to react."}, "the barrier at the bond with the lowest top": {"note": "Of the 5 bonds studied, the molecule splits at another bond first at 3 and falls apart with no barrier once it's put there at 1. By the potential, the molecule splits at another bond first at 4 of 24 random bonds, so it may have easier ways to react."}, "the lowest energy of reaction": {"r²SCAN+rVV10": -2.62, "r²SCAN": -2.45, "rev-vdW-DF2": -2.24, "PBE0-D3(BJ)": -2.47}, "a typical top over the free gas": {"note": "Of the 2 typical bonds studied, the molecule splits at another bond first at 1."}, "a typical barrier": {"note": "Of the 2 typical bonds studied, the molecule splits at another bond first at 1."}, "a typical energy of reaction": {"r²SCAN+rVV10": -0.49, "r²SCAN": -0.3, "rev-vdW-DF2": -0.28, "PBE0-D3(BJ)": -0.36, "note": "It's over 2 bonds. The potential found a path of this reaction's own at only 10 of 24 random bonds. M and X stay bonded at 1 of them."}}, "methods_agree_on": {"the sign of the lowest energy of reaction": true, "the sign of a typical energy of reaction": true, "the order of their energies of reaction": false}, "bonds": [{"cell": 2, "atoms_M_and_X": [93, 35], "chosen_for": "a low top", "outcome": "By DFT, the molecule splits at another bond first, so only these products are given, as DFT relaxed them from the potential's. M and X stay bonded in the products.", "over_the_free_gas_and_the_bare_film_eV": {"products": {"r²SCAN+rVV10": -1.11, "r²SCAN": -0.93, "rev-vdW-DF2": -0.86, "PBE0-D3(BJ)": -1.02}}, "r²SCAN+rVV10": {"zero-point_energies_to_add_eV": {"products": 0.12}, "bare_film": {"M's_neighbours_Å": "O 1.63, N 1.71, N 1.74, N 1.79", "X's_neighbours_Å": "Si 1.71, Hf 2.07, Hf 2.14", "angles_at_X_from_M_degrees": [122, 130], "distances_Å": {"M–X": 1.71}, "Bader_charges": {"M": 3.12, "X": -1.92}, "gap_at_Γ_eV": {"r²SCAN+rVV10": 3.14, "PBE0-D3(BJ)": 4.85}}, "products": {"distances_Å": {"M–X": 1.83, "M–Y": 1.66, "Y–H": 3.32, "X–H": 1.03}, "Bader_charges": {"M": 3.2, "X": -1.68, "Y": -0.87, "H": 0.4}, "Y's_neighbours_Å": "Si 1.66", "gap_at_Γ_eV": {"r²SCAN+rVV10": 3.0, "PBE0-D3(BJ)": 4.74}}, "atoms_about_M_in_the_products_Å": "Si(M) 0.00 0.00 0.00; O 0.30 1.28 0.98; F(Y) -0.21 0.43 -1.58; N 0.13 -1.62 0.77; N(X) -1.82 -0.06 0.15; N 1.87 -0.30 -0.36; H(H) -1.97 -0.44 1.10; Si 1.56 -1.96 -0.08; Si 1.12 2.65 0.86; Hf -2.93 -1.63 -0.91; O -1.21 -0.94 3.20; Hf -3.18 1.58 0.08; O -2.02 1.62 2.48; Si -1.68 0.53 3.71; O -3.31 -2.65 0.73; O -4.22 -0.04 -0.85; O -4.52 0.16 2.14", "rates": {"25 °C": {"free_energy_of_reaction_eV": -0.58}, "400 °C": {"free_energy_of_reaction_eV": 0.0}, "900 °C": {"free_energy_of_reaction_eV": 0.75}}}}, {"cell": 2, "atoms_M_and_X": [109, 38], "chosen_for": "being typical", "outcome": "The path has one saddle. The molecule rests on another atom than M, and the barrier includes its move from there, where it may split more easily. The products' lowest form is 1.04 eV under the path's own end. M and X stay bonded in the products.", "over_the_free_gas_and_the_bare_film_eV": {"before the top": {"r²SCAN+rVV10": -0.89, "r²SCAN": -0.71, "rev-vdW-DF2": -0.79, "PBE0-D3(BJ)": -0.76}, "top": {"r²SCAN+rVV10": 0.89, "r²SCAN": 1.07, "rev-vdW-DF2": 0.98, "PBE0-D3(BJ)": 0.99}, "products": {"r²SCAN+rVV10": -0.31, "r²SCAN": -0.12, "rev-vdW-DF2": -0.2, "PBE0-D3(BJ)": -0.18}}, "barrier_eV": {"r²SCAN+rVV10": 1.78, "r²SCAN": 1.77, "rev-vdW-DF2": 1.77, "PBE0-D3(BJ)": 1.75}, "r²SCAN+rVV10": {"zero-point_energies_to_add_eV": {"before the top": 0.06, "top": 0.03, "products": 0.13}, "top's_imaginary_wavenumber_with_the_rest_of_the_film_held_per_cm": 192, "bare_film": {"M's_neighbours_Å": "O 1.59, O 1.66, N 1.70, N 1.78", "X's_neighbours_Å": "Si 1.70, Si 1.73, Si 1.74", "angles_at_X_from_M_degrees": [122, 123], "distances_Å": {"M–X": 1.7}, "Bader_charges": {"M": 3.18, "X": -2.33}, "gap_at_Γ_eV": {"r²SCAN+rVV10": 3.14, "PBE0-D3(BJ)": 4.85}}, "before the top": {"distances_Å": {"M–X": 1.7, "M–Y": 4.87, "Y–H": 0.96, "X–H": 4.81}, "Bader_charges": {"M": 3.18, "X": -2.33, "Y": -0.81, "H": 0.79}, "Y's_neighbours_Å": "H 0.96, Hf 2.53", "other_bonds_changed": {"made": {"Hf–F(Y)": 1}}, "gap_at_Γ_eV": {"r²SCAN+rVV10": 3.12, "PBE0-D3(BJ)": 4.83}}, "top": {"distances_Å": {"M–X": 1.78, "M–Y": 2.08, "Y–H": 1.36, "X–H": 1.15}, "Bader_charges": {"M": 3.18, "X": -2.18, "Y": -0.82, "H": 0.56}, "gap_at_Γ_eV": {"r²SCAN+rVV10": 3.25, "PBE0-D3(BJ)": 4.94}}, "products": {"distances_Å": {"M–X": 1.84, "M–Y": 1.69, "Y–H": 3.4, "X–H": 1.03}, "Bader_charges": {"M": 3.2, "X": -2.03, "Y": -0.88, "H": 0.47}, "Y's_neighbours_Å": "Si 1.69", "gap_at_Γ_eV": {"r²SCAN+rVV10": 3.27, "PBE0-D3(BJ)": 4.96}}, "atoms_about_M_at_the_top_Å": "Si(M) 0.00 0.00 0.00; O -1.32 0.44 0.79; O 0.13 -1.61 0.50; N(X) 1.47 0.78 0.63; N 0.37 -0.35 -1.72; H(H) 0.97 1.67 0.12; F(Y) -0.07 1.95 -0.73; Si 1.65 1.50 2.27; Si 3.02 0.98 -0.25; N 3.34 -0.17 -1.48; N 2.94 2.65 -0.68; N 1.76 3.17 1.78; O 2.79 0.77 3.13; O 4.14 0.94 0.88; Si 2.96 3.68 0.71", "rates": {"25 °C": {"log10_prefactor_per_s": 12.7, "log10_rate_once_there_per_s": -17.5, "log10_rate_at_1_bar_per_s": -17.5, "its_range_over_the_methods": [-17.5, -16.9], "free_energy_of_reaction_eV": 0.24}, "400 °C": {"log10_prefactor_per_s": 12.2, "log10_rate_once_there_per_s": -1.2, "log10_rate_at_1_bar_per_s": -1.7, "its_range_over_the_methods": [-2.9, -1.7], "free_energy_of_reaction_eV": 0.83}, "900 °C": {"log10_prefactor_per_s": 12.0, "log10_rate_once_there_per_s": 4.3, "log10_rate_at_1_bar_per_s": 1.4, "its_range_over_the_methods": [0.6, 1.4], "free_energy_of_reaction_eV": 1.59}}}, "doubts": ["Some of these results are doubtful; see the notes after them."], "notes_on_the_results": {"doubts": ["The path's own end is only 0.15 eV under its top, so the way on to the products' lowest form may pass higher."]}}, {"cell": 3, "atoms_M_and_X": [97, 22], "chosen_for": "a low top", "outcome": "Once put beside the bond, the molecule falls apart with no barrier. It was let go from a structure that the potential had relaxed with the molecule held together, which is no minimum, and which r²SCAN+rVV10 at 400 eV puts about 0.2 eV under the free gas. M and X stay bonded in the products.", "over_the_free_gas_and_the_bare_film_eV": {"products": {"r²SCAN+rVV10": -1.1, "r²SCAN": -0.9, "rev-vdW-DF2": -0.93, "PBE0-D3(BJ)": -0.88}}, "r²SCAN+rVV10": {"zero-point_energies_to_add_eV": {"products": 0.09}, "bare_film": {"M's_neighbours_Å": "O 1.60, O 1.64, O 1.69, N 1.69", "X's_neighbours_Å": "Si 1.69, Hf 2.16, Hf 2.16, Hf 2.28", "angles_at_X_from_M_degrees": [95, 97, 138], "distances_Å": {"M–X": 1.69}, "Bader_charges": {"M": 3.18, "X": -1.96}, "gap_at_Γ_eV": {"r²SCAN+rVV10": 3.23, "PBE0-D3(BJ)": 4.96}}, "products": {"distances_Å": {"M–X": 1.75, "M–Y": 1.81, "Y–H": 2.24, "X–H": 1.04}, "Bader_charges": {"M": 3.21, "X": -1.8, "Y": -0.87, "H": 0.42}, "Y's_neighbours_Å": "Si 1.81, Hf 2.35", "other_bonds_changed": {"made": {"Hf–F(Y)": 1}}, "gap_at_Γ_eV": {"r²SCAN+rVV10": 3.26, "PBE0-D3(BJ)": 5.0}}, "atoms_about_M_in_the_products_Å": "Si(M) 0.00 0.00 0.00; O -1.42 -0.69 -0.40; O 0.91 1.39 -0.14; N(X) 1.05 -0.99 0.99; F(Y) 0.73 -0.69 -1.51; O -0.75 0.77 1.57; H(H) 1.58 -1.62 0.35; Hf 2.78 0.43 0.95; Hf 0.16 -0.26 3.20; O -0.33 -3.44 0.42; O -0.81 -2.07 2.99; N 2.08 0.76 3.06; Hf 0.95 -3.07 2.03; O -0.68 -2.65 -2.65; Hf 1.41 -2.58 -2.72; O 3.01 -2.28 -1.33; O 1.57 -1.77 3.62; N 2.81 -0.75 -3.32; N 3.97 -0.99 1.97; N 2.82 -3.45 1.25", "rates": {"25 °C": {"free_energy_of_reaction_eV": -0.6}, "400 °C": {"free_energy_of_reaction_eV": -0.02}, "900 °C": {"free_energy_of_reaction_eV": 0.71}}}}, {"cell": 3, "atoms_M_and_X": [98, 23], "chosen_for": "being typical", "outcome": "By DFT, the molecule splits at another bond first, so only these products are given, as DFT relaxed them from the potential's.", "over_the_free_gas_and_the_bare_film_eV": {"products": {"r²SCAN+rVV10": -0.68, "r²SCAN": -0.49, "rev-vdW-DF2": -0.36, "PBE0-D3(BJ)": -0.54}}, "r²SCAN+rVV10": {"zero-point_energies_to_add_eV": {"products": 0.12}, "bare_film": {"M's_neighbours_Å": "O 1.61, O 1.62, N 1.68, O 1.70", "X's_neighbours_Å": "Si 1.68, Si 1.68, Hf 2.11", "angles_at_X_from_M_degrees": [117, 121], "distances_Å": {"M–X": 1.68}, "Bader_charges": {"M": 3.2, "X": -2.16}, "gap_at_Γ_eV": {"r²SCAN+rVV10": 3.23, "PBE0-D3(BJ)": 4.96}}, "products": {"distances_Å": {"M–X": 4.06, "M–Y": 1.62, "Y–H": 3.36, "X–H": 1.02}, "Bader_charges": {"M": 3.25, "X": -1.74, "Y": -0.85, "H": 0.42}, "Y's_neighbours_Å": "Si 1.62, Hf 2.24", "other_bonds_changed": {"made": {"Hf–F(Y)": 1}, "parted": {"Hf–O": 1}}, "gap_at_Γ_eV": {"r²SCAN+rVV10": 3.24, "PBE0-D3(BJ)": 4.97}}, "atoms_about_M_in_the_products_Å": "Si(M) 0.00 0.00 0.00; O -0.77 0.56 1.26; O -0.66 -1.27 -0.70; F(Y) 1.37 -0.66 0.53; O 0.46 1.26 -0.91; Si -2.39 0.61 1.58; Si 1.44 1.27 -2.22; O 2.19 -0.25 -2.05; O 3.29 1.10 0.27; O 2.06 0.75 2.80; Hf 3.35 -1.30 -0.31; O 2.33 -3.09 -0.65; Si 2.58 -0.75 2.98; N(X) 3.36 -1.53 1.70; O 1.32 -1.64 3.49; H(H) 3.90 -2.34 1.99; N 1.99 -4.51 1.90; O 3.77 -0.68 4.12; O 4.84 -2.89 -0.09; O 6.00 -1.27 2.37; Si 5.34 -0.71 3.80; O 4.70 -4.49 3.21", "rates": {"25 °C": {"free_energy_of_reaction_eV": -0.13}, "400 °C": {"free_energy_of_reaction_eV": 0.47}, "900 °C": {"free_energy_of_reaction_eV": 1.24}}}}, {"cell": 3, "atoms_M_and_X": [99, 31], "chosen_for": "being typical", "no_result": "r²SCAN+rVV10 gave no result here. The molecule split at another bond first."}, {"cell": 3, "atoms_M_and_X": [109, 40], "chosen_for": "a low top and low products", "outcome": "By DFT, the molecule splits at another bond first, so only these products are given, as DFT relaxed them from the potential's.", "over_the_free_gas_and_the_bare_film_eV": {"products": {"r²SCAN+rVV10": -2.62, "r²SCAN": -2.45, "rev-vdW-DF2": -2.24, "PBE0-D3(BJ)": -2.47}}, "r²SCAN+rVV10": {"zero-point_energies_to_add_eV": {"products": 0.14}, "bare_film": {"M's_neighbours_Å": "O 1.62, O 1.64, O 1.64, N 1.78", "X's_neighbours_Å": "Si 1.73, Si 1.75, Si 1.78", "angles_at_X_from_M_degrees": [116, 120], "distances_Å": {"M–X": 1.78}, "Bader_charges": {"M": 3.21, "X": -2.3}, "gap_at_Γ_eV": {"r²SCAN+rVV10": 3.23, "PBE0-D3(BJ)": 4.96}}, "products": {"distances_Å": {"M–X": 3.35, "M–Y": 1.59, "Y–H": 2.2, "X–H": 1.02}, "Bader_charges": {"M": 3.27, "X": -2.03, "Y": -0.86, "H": 0.5}, "Y's_neighbours_Å": "Si 1.59", "gap_at_Γ_eV": {"r²SCAN+rVV10": 3.21, "PBE0-D3(BJ)": 4.93}}, "atoms_about_M_in_the_products_Å": "Si(M) 0.00 0.00 0.00; F(Y) 1.17 -0.77 0.75; O -0.76 -1.17 -0.80; O -0.91 0.62 1.17; O 0.43 1.17 -1.06; Si -1.79 2.06 1.12; O 1.80 1.84 1.75; H(H) 3.18 -0.69 -0.13; N(X) 3.33 0.31 -0.11; Si 3.21 1.14 1.36; O 2.86 -2.11 -1.69; O 1.04 -2.86 2.62; Si 3.62 1.07 -1.56; N 3.02 0.25 -2.95; O 3.25 2.68 -1.44; N 3.57 0.23 2.70; O 4.25 2.46 1.12; O 4.67 -2.18 1.70; O 5.22 1.17 -1.94", "rates": {"25 °C": {"free_energy_of_reaction_eV": -2.06}, "400 °C": {"free_energy_of_reaction_eV": -1.47}, "900 °C": {"free_energy_of_reaction_eV": -0.71}}}}], "run_times": ["r²SCAN+rVV10 relaxation of the film alone, in VASP, 3 runs (110 atoms): 228 to 423 s each on 16 vCPUs (AMD EPYC, Intel Xeon).", "a search for the reaction's paths with the learned potential PET-MAD and D3(BJ), 3 runs (112 atoms): 5,254 to 7,339 s each on 8 vCPUs (Intel Xeon).", "r²SCAN+rVV10 search for the saddle and its two sides, in VASP, with the learned potential PET-MAD choosing the steps, 6 runs (112 atoms): 1,020 to 9,063 s each on 16 vCPUs (AMD EPYC, Intel Xeon).", "r²SCAN+rVV10 relaxation of the products, in VASP, with the learned potential PET-MAD choosing the steps, 6 runs (112 atoms): 261 to 1,219 s each on 16 vCPUs (AMD EPYC, Intel Xeon).", "single points in r²SCAN+rVV10, then rev-vdW-DF2, then r²SCAN, then PBE0-D3(BJ), in VASP, 10 runs (2 to 112 atoms): 238 to 3,292 s each on 16 vCPUs (AMD EPYC, Intel Xeon).", "r²SCAN+rVV10 vibrations of the reacting atoms, by finite differences, in VASP, 12 runs (110 to 112 atoms): 686 to 2,199 s each on 16 vCPUs (AMD EPYC, Intel Xeon).", "r²SCAN+rVV10 single points with no spin, opposed spins and as a triplet, in VASP, 6 runs (112 atoms): 1,051 to 2,491 s each on 16 vCPUs (AMD EPYC, Intel Xeon).", "r²SCAN+rVV10 relaxation of the film once the gas is taken out, in VASP, with the learned potential PET-MAD choosing the steps, 5 runs (110 atoms): 333 to 650 s each on 16 vCPUs (AMD EPYC, Intel Xeon).", "r²SCAN+rVV10 relaxation and vibrations of the free gas, in VASP (2 atoms): 341 s on 16 vCPUs (Intel Xeon)."]}